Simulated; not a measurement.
{"formula": "La4Ni3O10", "space_group": "Cmce", "property": "a calculation that gave no result", "of": "relaxed structure and ground state", "method": {"name": "MS2", "program": "VASP 6.6.1", "in_general": "The crystal is relaxed with density functional theory in VASP, a plane-wave PAW code, using MS2, a meta-GGA functional, with spin. DFT starts from a learned potential's guess (PET-MAD or PET-OMat) where that lies near the starting structure, and from the starting structure too where the guess goes far. A few collinear magnetic orders are tried wherever a moment survives, and the relaxation keeps the starting symmetry unless such an order lowers it. All this is at 0 K, for perfectly ordered crystals, without zero-point energy, spin–orbit coupling, a Hubbard U or long-range dispersion forces. VASP gives the energies, forces and stresses, and our own optimiser moves the atoms and the cell, with the stress corrected for the finite cutoff. In our tests, runs on one structure settled in states up to 0.17 eV per atom apart, and volumes were up to 8% too small."}, "notes": ["Its times may leave out other runs that it had begun."], "structure": {"relaxed_in": null, "starting_structure": "a measured one from the Crystallography Open Database", "before_relaxation": {"space_group": "Cmce", "cell": {"a": 5.413, "b": 27.96, "c": 5.462}, "sites": [["La", "8f", 0, 0.0674, 0.4985], ["La", "8f", 0, 0.1997, 0.4908], ["Ni", "4a", 0, 0, 0], ["Ni", "8f", 0, 0.138, 0.9963], ["O", "8e", 0.25, 0.0057, 0.25], ["O", "8e", 0.25, 0.1338, 0.25], ["O", "8e", 0.25, 0.3549, 0.25], ["O", "8f", 0, 0.0689, 0.9553], ["O", "8f", 0, 0.2147, 0.0301]]}}, "notes_on_the_results": {"notes": ["It was stopped before it finished."]}, "run_times": {"this_calculation": ["The learned potential PET-OMat, first guess at the structure, which DFT may not use (34 atoms): 14 s on 4 vCPUs (AMD EPYC).", "VASP, MS2 single point, 17 runs (34 atoms, spin-polarised, light settings): from 47 min to 5.6 h (both of those: 30 k-points) on 16 vCPUs, summing to 46 h.", "VASP, MS2 single point (34 atoms, 30 k-points, light settings): 4.3 h on 4 vCPUs (Intel Xeon).", "The learned potential PET-OMat, finite-difference Hessian to precondition DFT's relaxation, 6 runs (34 atoms): 9 to 22 s each on 4 vCPUs, summing to 92 s.", "VASP, MS2 relaxation, 2 runs (34 atoms, 60 k-points, spin-polarised): 5.4 h (6 steps) and 7.0 h (7 steps) on 32 vCPUs (AMD EPYC).", "VASP, MS2 relaxation, unfinished (34 atoms, 20 k-points, spin-polarised): 6.0 h on 16 vCPUs (AMD EPYC).", "VASP, MS2 relaxation, unfinished, 3 runs (34 atoms, 60 k-points, spin-polarised): 5.0 h each on 32 vCPUs, summing to 15 h.", "VASP, MS2 single point, unfinished, 7 runs (spin-polarised): from 6.0 h (68 atoms, 24 k-points, light settings) to 6.0 h (34 atoms, 120 k-points) on 16 vCPUs, summing to 42 h.", "VASP, MS2 single point, unfinished, 4 runs (spin-polarised): from 10 h (68 atoms, 30 k-points, light settings) to 10 h (34 atoms, 120 k-points) on 32 vCPUs, summing to 40 h.", "VASP, MS2 single point, with its SCF unconverged (34 atoms, 30 k-points, spin-polarised, light settings): 4.6 h on 16 vCPUs (AMD EPYC).", "VASP, check of an input that wasn't run, unfinished: 2 s on 16 vCPUs (AMD EPYC).", "Together these used 3756 vCPU-hours."]}}